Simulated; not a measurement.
{"formula": "YRhGa5", "space_group": "P4/mmm", "property": "Bader charges", "method": {"name": "r²SCAN, with Bader's analysis of the density", "program": "our DFT code", "known_error": "In our tests on over 100 crystals, our DFT code's and VASP's mean charges of an element differed by 0.01 e in the median, and by about 0.3 e at most, in perchlorates, where our DFT code's match a calculation with all the electrons."}, "notes": ["Sites are numbered by element in the order of the structure's list, and are given only where an element's atoms differ by 0.05 e or more.", "A Bader charge is not an oxidation state: in a salt it's usually smaller, and in an alloy it also counts how the atoms share the space.", "Our own script averages the atoms' charges, and gives any maximum of the density on a bond between two like atoms of a non-metal or metalloid to those atoms.", "Electrons between the atoms, as in an electride, count as an atom's unless the density has a maximum there."], "values": {"mean_charges_e": {"Y": 1.51, "Rh": -1.08, "Ga": -0.09}, "charges_of_unlike_sites_e": {"Ga1": -0.53, "Ga2": 0.02}, "mean_basin_volumes_Å3": {"Y": 14.9, "Rh": 19.6, "Ga": 18.2}}, "structure": {"cell": {"a": 4.292, "c": 6.822}, "sites": [["Y", "1a", 0, 0, 0], ["Rh", "1b", 0, 0, 0.5], ["Ga", "1c", 0.5, 0.5, 0], ["Ga", "4i", 0, 0.5, 0.3044]], "relaxed_in": "r²SCAN", "starting_structure": "a calculated one from the Open Quantum Materials Database"}, "ground_state": {"method": "r²SCAN", "program": "our DFT code", "energy_above_hull_meV_per_atom": 14, "magnetic_order": "none"}, "run_times": {"this_property": ["Our DFT code, r²SCAN single point with Bader charges (7 atoms, 640 k-points): 18 s on 4 vCPUs (AMD EPYC)."]}}